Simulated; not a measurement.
{"formula": "Y2AgZn3Al4", "space_group": "P-4m2", "property": "Bader charges", "method": {"name": "r²SCAN, with Bader's analysis of the density", "program": "our DFT code", "known_error": "In our tests on over 100 crystals, our DFT code's and VASP's mean charges of an element differed by 0.01 e in the median, and by about 0.3 e at most, in perchlorates, where our DFT code's match a calculation with all the electrons."}, "notes": ["Sites are numbered by element in the order of the structure's list, and are given only where an element's atoms differ by 0.05 e or more.", "A Bader charge is not an oxidation state: in a salt it's usually smaller, and in an alloy it also counts how the atoms share the space.", "Our own script averages the atoms' charges, and gives any maximum of the density on a bond between two like atoms of a non-metal or metalloid to those atoms.", "Electrons between the atoms, as in an electride, count as an atom's unless the density has a maximum there."], "values": {"mean_charges_e": {"Y": 1.63, "Ag": -1.58, "Zn": -1.65, "Al": 0.82}, "charges_of_unlike_sites_e": {"Zn1": -0.86, "Zn2": -2.05, "Al1": 0.79, "Al2": 0.79, "Al3": 0.85}, "mean_basin_volumes_Å3": {"Y": 16.9, "Ag": 25.8, "Zn": 24.2, "Al": 13.5}}, "structure": {"cell": {"a": 4.147, "c": 10.828}, "sites": [["Y", "2g", 0, 0.5, 0.2531], ["Ag", "1a", 0, 0, 0], ["Zn", "1b", 0.5, 0.5, 0], ["Zn", "2g", 0, 0.5, 0.6391], ["Al", "1c", 0.5, 0.5, 0.5], ["Al", "1d", 0, 0, 0.5], ["Al", "2g", 0, 0.5, 0.8627]], "relaxed_in": "r²SCAN", "starting_structure": "a calculated one from the Alexandria database"}, "ground_state": {"method": "r²SCAN", "program": "our DFT code", "energy_above_hull_meV_per_atom": 35, "magnetic_order": "none"}, "run_times": {"this_property": ["Our DFT code, r²SCAN single point with Bader charges (10 atoms, 486 k-points): 43 s on 4 vCPUs (AMD EPYC)."]}}